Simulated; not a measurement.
{"material": "GaN with Gd on 16.7% of the cation sites, as a (0001) film at -3% biaxial strain", "series": ["GaN with 8 X on cation sites, in a cell of 48 formula units, as a film at -3% strain: the element X changes", "GaN with n Gd on cation sites, in a cell of 48 formula units, as a film at -3% strain: the number n changes", "GaN with 8 Gd on cation sites, in a cell of 48 formula units, as a film: the strain changes"], "method": "Plane-wave PAW DFT in our DFT code, with static nuclei, in a neutral periodic cell of 48 formula units, Ga40Gd8N48. Structures were searched with the learned potential PET-MAD, which also proposed the steps, and relaxed on r²SCAN+rVV10's forces at the k-point (¼, ¼, ¼). Values in r²SCAN, PBEsol and LDA are each relaxed again in that functional, on its own lattice, and HSE06's are single points on the r²SCAN+rVV10 structures. Energies, gaps and charges are taken on four k-points that include Γ, after a search for lower electronic states, which also tries spin in the main method, and in the others if the gap is narrow. A gap is between the last filled and the first empty level there, a defect's included. The smooth cutoff is centred at 570 eV, or 510 eV in HSE06. The film is a bulk cell with no surfaces, whose plane is held at this strain from the same composition's stress-free wurtzite phase (positive is tensile). Its height is free. The cations are in one fixed quasi-random arrangement. The 4f shell of Gd is held in the core. Coordinations are Hoppe's effective ones, with their weighted bond lengths. The dopants' and vacancies' sites aren't searched again in the reversed state, so it can differ in energy. Uniform reversal is a climbing elastic band on which the columns of atoms along c are held in step. The atoms are otherwise free. A barrier is its top over the starting state. That top wasn't tested for a second unstable direction, so a lower way may lie beside it. The polarisation is half the charge that a reversal moves along c, by Berry phases. Those phases, and the images' and the reversed state's energies, are at (¼, ¼, ¼). The steepest slope is the field along c at which the band's own path would run downhill throughout. Nothing is relaxed in a field, so it only estimates the intrinsic coercive field. Real films switch by nuclei and moving walls, at lower fields. The free path holds no atoms, and its barrier depends on the cell's size. It was searched with PET-MAD, on which its way between the saddles rests. The other methods have only the saddle that is highest in the main one.", "known_errors": ["The checks against measurements give mean differences, for r²SCAN+rVV10 unless another method is named. Our marks were set beforehand. A value's is in brackets, and changes between compositions or stresses have to be within 50% of their size, with 80% going the right way.", "The polarisation, against the remanent one of AlScN, AlBN, AlYN, AlGdN, GaScN and ZnMgO films: 7% off on 15 values (mark 10%); the changes are 37% off; 6 of 6 go the right way. This met our marks.", "The steepest slope of a uniform reversal's energy against its polarisation, in stress-free cells, against alloy films' coercive fields: 4.0 times as large on 9 values (mark 50%). This missed our marks. In clamped AlScN it's 6 times. Films switch by nuclei and moving walls.", "That slope's relative changes, against those of coercive fields: the changes are 39% off; 12 of 14 go the right way. This met our marks.", "Barriers have no measured values. Other dopants weren't checked, nor the effects of vacancies.", "VASP's r²SCAN+rVV10 differs by 1% on 6 barriers (of 228 meV per formula unit on average).", "In undoped crystals, on 24 barriers (of 409 meV per formula unit on average), the differences from the RPA are 3% for r²SCAN+rVV10, 4% for r²SCAN, 8% for PBEsol, 4% for LDA and 2% for HSE06.", "The free path is searched twice, the second time harder, and the lower sound one is kept. ", "Our DFT code warns that the Berry phases' mesh is coarse, but 2×2×4 k-points changed 7 polarisations by 0.2% at most.", "Another quasi-random arrangement of the dopants changed 12 uniform barriers by 4% on average, and 19 meV per formula unit at most."], "starting_state": {"r²SCAN+rVV10": {"a_A": 3.191, "c_A": 5.39, "c_over_a": 1.689, "mean_u": 0.3711, "least_and_most_buckling_of_a_column_A": [0.38, 0.81], "volume_per_cation_site_A3": 23.77, "by_element": {"Ga": {"coordination": 4.0, "bond_A": 1.936, "bader_charge_e": 1.65}, "Gd": {"coordination": 4.0, "bond_A": 2.219, "bader_charge_e": 1.88}, "N": {"coordination": 3.7, "bond_A": 1.953, "bader_charge_e": -1.68}}, "mean_stress_in_the_plane_GPa": -10.7}, "gap_eV": {"r²SCAN+rVV10": 2.25, "HSE06": 3.13}}, "uniform_reversal": {"by the layered hexagonal structure": {"motion": "Each buckled layer flattens, and buckles the other way.", "barrier_meV_per_formula_unit": {"r²SCAN+rVV10": 547.7, "r²SCAN": 522.4, "PBEsol": 516.0, "LDA": 548.4, "HSE06": 521.7}, "polarisation_uC_per_cm2": {"r²SCAN+rVV10": 134.7, "r²SCAN": 133.7, "PBEsol": 134.3, "LDA": 137.2}, "reversed_state's_energy_meV_per_formula_unit": {"r²SCAN+rVV10": 6.3, "r²SCAN": 6.1, "PBEsol": 5.3, "LDA": 5.8}, "no_field": "In r²SCAN+rVV10, r²SCAN, PBEsol and LDA the band takes another way, or is too irregular for one.", "r²SCAN+rVV10": {"anions'_mean_travel_against_the_cations_A": 1.391, "effective_charge_of_an_anion_over_that_travel_e": -2.87, "images": {"charge_switched_uC_per_cm2": [0.0, 0.0, 0.2, 2.3, 10.4, 24.5, 41.9, 59.5, 77.0, 94.7, 112.0, 126.0, 130.9, 144.9, 160.1, 178.0, 194.7, 211.0, 227.9, 243.5, 257.6, 266.0, 268.9, 269.2, 269.4], "energy_meV_per_formula_unit": [0.0, 3.2, 13.8, 41.5, 110.8, 220.1, 337.8, 430.9, 493.1, 526.6, 542.6, 547.9, 548.1, 544.6, 537.2, 522.3, 486.1, 424.9, 336.8, 236.1, 134.0, 62.3, 25.2, 10.3, 6.3], "largest_force_left_eV_per_A": 0.3}}, "top": {"r²SCAN+rVV10": {"a_A": 3.191, "c_A": 5.97, "c_over_a": 1.871, "mean_u": 0.496, "least_and_most_buckling_of_a_column_A": [-0.01, 0.04], "volume_per_cation_site_A3": 26.33, "by_element": {"Ga": {"coordination": 3.2, "bond_A": 1.869, "bader_charge_e": 1.61}, "Gd": {"coordination": 4.1, "bond_A": 2.252, "bader_charge_e": 1.94}, "N": {"coordination": 2.9, "bond_A": 1.885, "bader_charge_e": -1.67}}, "mean_stress_in_the_plane_GPa": -10.9}, "gap_eV": {"r²SCAN+rVV10": 1.48, "HSE06": 2.26}}}}, "lowest_free_path_found": {"search": "PET-MAD relaxed 10 paths, towards 1 reversed state. The one that was kept, by its r²SCAN+rVV10 top, began as the route by the layered hexagonal structure, taken by single columns. It has 19 high summits in PET-MAD, of which r²SCAN+rVV10 refined 1.", "barrier_meV_per_formula_unit": {"r²SCAN+rVV10": 99.3, "r²SCAN": 93.2, "PBEsol": 93.2, "LDA": 100.1, "HSE06": 90.1}, "r²SCAN+rVV10": {"barrier_eV_per_cell": 4.77, "barrier_over_the_lowest_uniform_one": 0.18, "columns_at_the_top": {"under a fifth of the way": 14, "on their way": 1, "over four fifths of the way": 9}}, "top": {"r²SCAN+rVV10": {"a_A": 3.191, "c_A": 5.503, "c_over_a": 1.724, "mean_u": 0.4709, "least_and_most_buckling_of_a_column_A": [-0.85, 0.86], "volume_per_cation_site_A3": 24.27, "by_element": {"Ga": {"coordination": 3.9, "bond_A": 1.928, "bader_charge_e": 1.65}, "Gd": {"coordination": 3.9, "bond_A": 2.228, "bader_charge_e": 1.9}, "N": {"coordination": 3.6, "bond_A": 1.943, "bader_charge_e": -1.69}}, "mean_stress_in_the_plane_GPa": -11.1}, "gap_eV": {"r²SCAN+rVV10": 2.03, "HSE06": 2.9}}}, "changes": {"from": "GaN with Gd on 16.7% of the cation sites, as a (0001) film at 0% biaxial strain", "the barrier to uniform reversal by the layered hexagonal structure, in meV per formula unit": {"r²SCAN+rVV10": 88.4, "r²SCAN": 72.3, "PBEsol": 83.6, "LDA": 93.0, "HSE06": 63.2, "methods_agree_on_the_sign": "yes"}, "the barrier on the lowest free path found, in meV per formula unit": {"r²SCAN+rVV10": 5.6, "r²SCAN": 5.3, "PBEsol": 5.1, "LDA": 5.5, "HSE06": 4.9, "methods_agree_on_the_sign": "yes"}, "the polarisation that reverses by the layered hexagonal structure, in μC/cm²": {"r²SCAN+rVV10": 13.8, "r²SCAN": 13.4, "PBEsol": 13.7, "LDA": 14.2, "methods_agree_on_the_sign": "yes"}}, "r²SCAN+rVV10_structure_at_the_top_by_the_layered_hexagonal_structure": {"cell_A": [[9.574, 0.0, 0.0], [0.0, 11.055, 0.0], [0.0, 0.0, 11.94]], "fractional_positions": {"Ga": "0.9933 0.9759 0.9339; 0.1573 0.2397 0.9145; 0.0041 0.1605 0.1806; 0.1900 0.3919 0.2802; 0.9932 0.0133 0.4901; 0.1658 0.2560 0.5139; 0.9869 0.1715 0.7294; 0.1650 0.4218 0.6889; 0.0001 0.4980 0.9507; 0.1385 0.7479 0.0463; 0.0069 0.6722 0.2779; 0.1537 0.9311 0.2615; 0.9977 0.5067 0.4874; 0.1652 0.7602 0.4437; 0.9981 0.6803 0.6967; 0.1573 0.9204 0.6930; 0.3039 0.9781 0.9627; 0.4867 0.2407 0.9346; 0.3286 0.1688 0.1953; 0.5237 0.3745 0.2407; 0.5282 0.2652 0.4922; 0.3290 0.1523 0.7334; 0.3184 0.4769 0.9957; 0.4768 0.7365 0.0100; 0.4973 0.9316 0.2343; 0.5032 0.7595 0.4331; 0.5078 0.9196 0.6594; 0.8349 0.2469 0.9586; 0.6645 0.1488 0.1326; 0.6785 0.0201 0.4528; 0.8447 0.2590 0.4393; 0.6697 0.1655 0.7505; 0.8338 0.4340 0.7277; 0.6535 0.4893 0.0088; 0.8287 0.7258 0.9594; 0.8351 0.9246 0.2198; 0.6923 0.5048 0.4626; 0.8281 0.7597 0.4661; 0.6807 0.6848 0.7141; 0.8279 0.9212 0.6721", "Gd": "0.3343 0.0231 0.4590; 0.5190 0.4295 0.7514; 0.3168 0.6305 0.2251; 0.3611 0.5074 0.5084; 0.3381 0.6953 0.7808; 0.6457 0.9621 0.9297; 0.8815 0.4187 0.1779; 0.6713 0.6719 0.2240", "N": "0.9891 0.0149 0.2431; 0.1628 0.2536 0.1947; 0.9994 0.1796 0.4897; 0.1535 0.4193 0.5133; 0.9961 0.0115 0.6768; 0.1635 0.2519 0.7290; 0.9899 0.1467 0.9164; 0.1569 0.4030 0.9528; 0.0779 0.5195 0.2422; 0.1530 0.7694 0.2243; 0.0007 0.6709 0.4543; 0.1390 0.9231 0.4366; 0.9975 0.5115 0.6920; 0.1329 0.7740 0.7616; 0.9838 0.6481 0.0157; 0.1408 0.9139 0.0144; 0.3298 0.0134 0.2490; 0.4992 0.2322 0.1616; 0.3488 0.2149 0.4945; 0.5691 0.4167 0.5413; 0.3277 0.9964 0.6693; 0.4946 0.2312 0.7595; 0.3200 0.1429 0.9293; 0.4875 0.4160 0.9445; 0.3715 0.4463 0.3024; 0.4784 0.7700 0.2577; 0.3325 0.6988 0.4771; 0.5280 0.9225 0.4718; 0.3237 0.5149 0.6994; 0.5163 0.7553 0.6809; 0.3123 0.6439 0.0296; 0.4377 0.8668 0.9180; 0.6621 0.9773 0.1578; 0.8354 0.2271 0.1489; 0.6733 0.1820 0.4232; 0.8511 0.4240 0.4201; 0.6650 0.0008 0.7218; 0.8246 0.2671 0.7446; 0.6618 0.1631 0.9549; 0.8353 0.4157 0.9825; 0.6564 0.4746 0.1786; 0.8517 0.7718 0.2743; 0.6670 0.6633 0.4278; 0.8275 0.9298 0.4905; 0.7085 0.5425 0.7876; 0.8364 0.7530 0.6465; 0.6530 0.6679 0.0067; 0.8468 0.8765 0.8969"}}, "run_times": ["one route's r²SCAN+rVV10 relaxations and elastic bands in our DFT code, with starts and steps from PET-MAD (96 atoms): 6,816 s on 8 vCPUs (Intel Xeon).", "a search for paths with PET-MAD, and its r²SCAN+rVV10 saddles in our DFT code, 2 runs (96 atoms): 2,024 to 6,909 s each on 16 vCPUs (Intel Xeon).", "r²SCAN+rVV10 single points in our DFT code, with a search for lower electronic states and Bader charges (96 atoms): 572 s on 8 vCPUs (AMD EPYC 9755).", "the phases, bands and saddle relaxed again in r²SCAN, in our DFT code, with steps from PET-MAD (96 atoms): 1,329 s on 8 vCPUs (Intel Xeon).", "r²SCAN single points in our DFT code, with a search for lower electronic states (96 atoms): 275 s on 8 vCPUs (AMD EPYC).", "the phases, bands and saddle relaxed again in PBEsol, in our DFT code, with steps from PET-MAD (96 atoms): 891 s on 8 vCPUs (Intel Xeon).", "PBEsol single points in our DFT code, with a search for lower electronic states (96 atoms): 332 s on 8 vCPUs (Intel Xeon).", "the phases, bands and saddle relaxed again in LDA, in our DFT code, with steps from PET-MAD (96 atoms): 860 s on 8 vCPUs (Intel Xeon).", "LDA single points in our DFT code, with a search for lower electronic states (96 atoms): 200 s on 8 vCPUs (AMD EPYC 9755).", "HSE06 single points in our DFT code, with a search for lower electronic states (96 atoms): 34 s on one H100.", "r²SCAN+rVV10 single points in our DFT code, with a search for lower electronic states and Berry phases (96 atoms): 1,360 s on 8 vCPUs (Intel Xeon).", "r²SCAN single points in our DFT code, with a search for lower electronic states and Berry phases (96 atoms): 1,088 s on 8 vCPUs (AMD EPYC).", "PBEsol single points in our DFT code, with a search for lower electronic states and Berry phases (96 atoms): 1,102 s on 8 vCPUs (Intel Xeon).", "LDA single points in our DFT code, with a search for lower electronic states and Berry phases (96 atoms): 664 s on 8 vCPUs (AMD EPYC 9755)."]}